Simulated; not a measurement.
{"formula": "Na6Ca3Mn(CO3)6F2", "space_group": "P1", "property": "relaxed structure and formation energy", "method": {"name": "r²SCAN+U (U = 1.7 eV on Mn)", "program": "dft", "known_error": "On oxides and halides with a U in our tests, it missed measured formation enthalpies by 0.03 eV per atom and volumes by 1% on average. Its competing phases and elements may have used any of our builds. Put on one zero, their energies agreed within 0.13 meV per atom in nine of ten, but about one magnetic run in fifty ended in another state."}, "notes": ["The hull is built from a list of measured and predicted phases of these elements, in the same method. Most of those were relaxed by a learned potential and then loosely by DFT, which in a few left the potential's cell as it was.", "The energies of the metals with a U, and of O₂, F₂ and Cl₂, each have a shift that is fitted to measured formation enthalpies.", "In our tests on fluorides of Cr and Co, the method favoured the metal's higher valence by about 0.2 eV per metal atom, which bears on the energy above the hull.", "A label such as Na1 counts that element's sites, in the structure's order.", "Our list of phases has no other structure of this formula, so none was compared.", "The relaxed crystal is itself among the listed phases, one from the Materials Project.", "In our tests on oxides of divalent Mn or Ni, the gap in r²SCAN with a U was mostly too narrow, by up to 1.8 eV.", "r²SCAN+U can choose the wrong magnetic order, or give one to a crystal that really has none."], "caution": "Some of these results are doubtful; see the notes after them.", "values": {"formation_energy_eV_per_atom": -2.296, "energy_above_hull_meV_per_atom": 2, "band_gap_eV": 4.71, "density_g_per_cm3": 2.74, "volume_Å3_per_atom": 11.97, "magnetic_order": "ferromagnetic", "kind_of_order_is_decided_in_this_method": false, "net_moment_μB_per_formula_unit": 5.0, "dimensions_of_bonding": 3, "is_polar": true, "nearest_neighbours_Å": {"C–O": 1.27, "Mn–O": 2.1, "Ca–F": 2.21, "Na–F": 2.29, "Na–O": 2.31, "Ca–O": 2.32}, "neighbours": {"Na1, Na2, Na4 and Na5": "1 F at 2.29 to 2.32 Å and 5 O at 2.31 to 2.47 Å [NaFO₅ octahedron, angles 76 to 109°]", "Na3": "7 O at 2.31 to 2.73 Å and 1 C at 2.67 Å [1 more C at 2.90 Å]", "Na6": "8 O (6 at 2.35 to 2.58 and 2 at 2.92 to 3.07 Å) [1 more O at 3.66 Å]", "Ca1": "2 F at 2.21 and 2.24 Å and 5 O (4 at 2.32 to 2.45 and 1 at 2.93 Å) [1 more O at 3.31 Å]", "Ca2": "7 O at 2.33 to 2.47 Å [1 more O at 3.17 Å]", "Ca3": "2 F at 2.24 and 2.26 Å and 5 O at 2.35 to 2.52 Å", "Mn": "6 O (5 at 2.10 to 2.26 and 1 at 2.73 Å) [1 more O at 2.94 Å]", "C1, C3, C4, C5 and C6": "3 O at 1.27 to 1.31 Å", "C2": "3 O (1 at 1.27, 1 at 1.29 and 1 at 1.30 Å) and 1 Na at 2.67 Å", "O1, O8 and O11": "1 C at 1.28 to 1.29 Å, 2 Na at 2.41 to 2.46 Å and 1 Ca at 2.33 to 2.47 Å", "O2": "1 C at 1.29 Å, 1 Mn at 2.26 Å and 3 Na (1 at 2.35, 1 at 2.60 and 1 at 2.92 Å)", "O3 and O13": "1 C at 1.30 to 1.31 Å, 1 Mn at 2.12 to 2.18 Å, 1 Ca at 2.45 Å and 1 Na at 2.31 to 2.51 Å", "O4, O12 and O18": "1 C at 1.29 to 1.30 Å, 1 Na at 2.35 to 2.58 Å and 2 Ca at 2.35 to 2.41 Å", "O5, O7 and O16": "1 C at 1.27 Å and 3 Na at 2.31 to 2.43 Å", "O6": "1 C at 1.28 Å, 2 Na at 2.38 and 2.47 Å and 2 Ca at 2.46 and 2.93 Å", "O9": "1 C at 1.31 Å, 2 Ca at 2.32 and 2.41 Å and 1 Na at 2.73 Å", "O10": "1 C at 1.29 Å, 2 Na at 2.38 and 2.57 Å, 1 Ca at 2.45 Å and 1 Mn at 2.73 Å", "O14": "1 C at 1.28 Å, 3 Na (2 at 2.35 and 1 at 3.07 Å) and 1 Ca at 2.52 Å", "O15 and O17": "1 C at 1.29 to 1.30 Å, 1 Mn at 2.10 to 2.15 Å (C–O–Mn 100 to 122°) and 2 Na at 2.39 to 2.46 Å", "F1 and F2": "2 Ca at 2.21 to 2.26 Å and 2 Na at 2.29 to 2.32 Å"}, "shortest_distances_of_other_pairs_Å": {"Mn–C": 2.68, "Ca–C": 2.72, "Na–Mn": 3.42, "Na–Na": 3.45, "Na–Ca": 3.48, "Ca–Ca": 3.48, "Ca–Mn": 3.85}, "lowest_mixture_of_other_formulas": [{"formula": "Na2Ca2(CO3)3", "space_group": "Amm2", "share_of_atoms": 0.667, "formation_energy_eV_per_atom": -2.324, "structure_is_from": "the Materials Project"}, {"formula": "Na2Mn(CO3)2", "space_group": "R-3", "share_of_atoms": 0.153, "formation_energy_eV_per_atom": -1.909, "structure_is_from": "OQMD"}, {"formula": "NaF", "space_group": "Fm-3m", "share_of_atoms": 0.111, "formation_energy_eV_per_atom": -2.962, "structure_is_from": "the Materials Project"}, {"formula": "MnCO3", "space_group": "R-3c", "share_of_atoms": 0.069, "formation_energy_eV_per_atom": -1.855, "structure_is_from": "the Materials Project"}], "energy_above_that_mixture_meV_per_atom": 2}, "structure": {"cell": {"a": 6.97, "b": 7.966, "c": 8.798, "alpha": 63.76, "beta": 85.04, "gamma": 79.51}, "sites": [["Na", "1a", 0, 0, 0], ["Na", "1a", 0.0091, 0.7719, 0.4461], ["Na", "1a", 0.3383, 0.7037, 0.8688], ["Na", "1a", 0.5081, 0.7689, 0.4595], ["Na", "1a", 0.5062, 0.9911, 0.0133], ["Na", "1a", 0.8475, 0.3439, 0.5573], ["Ca", "1a", 0.1698, 0.2541, 0.221], ["Ca", "1a", 0.351, 0.3101, 0.606], ["Ca", "1a", 0.6712, 0.2664, 0.1951], ["Mn", "1a", 0.8491, 0.7098, 0.8449], ["C", "1a", 0.122, 0.3944, 0.8372], ["C", "1a", 0.1284, 0.9909, 0.6177], ["C", "1a", 0.3199, 0.6196, 0.2257], ["C", "1a", 0.6302, 0.0099, 0.609], ["C", "1a", 0.6402, 0.3962, 0.8377], ["C", "1a", 0.8196, 0.6252, 0.2133], ["O", "1a", 0.0498, 0.4668, 0.6888], ["O", "1a", 0.024, 0.9504, 0.7545], ["O", "1a", 0.0915, 0.4873, 0.9291], ["O", "1a", 0.141, 0.1683, 0.5199], ["O", "1a", 0.2191, 0.8611, 0.5798], ["O", "1a", 0.2292, 0.2302, 0.8972], ["O", "1a", 0.2856, 0.7783, 0.0962], ["O", "1a", 0.3059, 0.6085, 0.3765], ["O", "1a", 0.3696, 0.4637, 0.2068], ["O", "1a", 0.5278, 0.985, 0.7442], ["O", "1a", 0.5662, 0.4538, 0.6915], ["O", "1a", 0.628, 0.1795, 0.491], ["O", "1a", 0.6408, 0.5151, 0.9032], ["O", "1a", 0.7108, 0.2225, 0.9269], ["O", "1a", 0.7337, 0.8671, 0.5932], ["O", "1a", 0.7927, 0.6616, 0.3407], ["O", "1a", 0.7942, 0.7608, 0.0611], ["O", "1a", 0.8722, 0.4517, 0.234], ["F", "1a", 0.4582, 0.0705, 0.2363], ["F", "1a", 0.9599, 0.0726, 0.2298]], "relaxed_in": "r²SCAN+U (U = 1.7 eV on Mn)", "before_relaxation": {"source": "a calculated one from the Materials Project", "space_group": "P1", "cell": {"a": 7.097, "b": 8.065, "c": 8.949, "alpha": 63.33, "beta": 85.04, "gamma": 79.01}, "sites": [["Na", "1a", 0, 0, 0], ["Na", "1a", 0.001, 0.7765, 0.4474], ["Na", "1a", 0.3382, 0.6971, 0.8817], ["Na", "1a", 0.501, 0.7733, 0.458], ["Na", "1a", 0.5031, 0.9917, 0.0129], ["Na", "1a", 0.8367, 0.3519, 0.5735], ["Ca", "1a", 0.1649, 0.2426, 0.2492], ["Ca", "1a", 0.35, 0.3135, 0.6101], ["Ca", "1a", 0.6666, 0.2654, 0.2054], ["Mn", "1a", 0.8548, 0.6939, 0.8513], ["C", "1a", 0.1189, 0.394, 0.8462], ["C", "1a", 0.1244, 0.998, 0.6194], ["C", "1a", 0.3146, 0.6196, 0.2355], ["C", "1a", 0.6278, 0.0046, 0.6171], ["C", "1a", 0.6331, 0.3962, 0.839], ["C", "1a", 0.8165, 0.6237, 0.2163], ["O", "1a", 0.0301, 0.4897, 0.7041], ["O", "1a", 0.0396, 0.9259, 0.7638], ["O", "1a", 0.1058, 0.4677, 0.9518], ["O", "1a", 0.1229, 0.1814, 0.5419], ["O", "1a", 0.2106, 0.8963, 0.5491], ["O", "1a", 0.2207, 0.2294, 0.8833], ["O", "1a", 0.2881, 0.7771, 0.1037], ["O", "1a", 0.2939, 0.6128, 0.3842], ["O", "1a", 0.3635, 0.46, 0.2231], ["O", "1a", 0.5244, 0.9757, 0.7506], ["O", "1a", 0.5485, 0.4689, 0.6951], ["O", "1a", 0.6248, 0.1773, 0.502], ["O", "1a", 0.6398, 0.5027, 0.9153], ["O", "1a", 0.7086, 0.221, 0.9122], ["O", "1a", 0.7326, 0.8643, 0.5983], ["O", "1a", 0.7866, 0.6615, 0.3423], ["O", "1a", 0.7976, 0.7587, 0.0632], ["O", "1a", 0.8655, 0.4489, 0.2398], ["F", "1a", 0.456, 0.0762, 0.2311], ["F", "1a", 0.9551, 0.0769, 0.2276]]}}, "notes_on_the_results": {"notes": ["DFT reaches this structure both by itself and after a learned potential has taken the relaxation's first steps. No distortion of lower symmetry was looked for, except any that an order of spins or orbitals brings, so the crystal may be unstable against one.", "The lowest orders that were compared lie within 1 meV per magnetic atom of each other, so in this method the crystal would order only below about 10 K, if at all, unless other pairs of spins couple more strongly.", "Through its 5 to 8 O and 0 to 1 F, each Na shares edges with 2 to 4 Na, 1 to 4 Ca, 0 to 2 Mn and 0 to 3 C, and corners with 1 to 3 Na, 0 to 2 Ca, 0 to 1 Mn and 2 to 5 C. Through its 5 O and 2 F, Ca1 shares edges with 4 Na, 2 Ca and 1 C, and corners with 2 Na, 2 Ca, 1 Mn and 3 C. Through its 7 O, Ca2 shares edges with 5 Na and 2 C, and corners with 2 Na, 3 Ca, 1 Mn and 3 C. Through its 5 O and 2 F, Ca3 shares edges with 4 Na, 2 Ca and 1 C, and corners with 3 Na, 1 Ca, 1 Mn and 3 C. Through its 6 O, Mn shares edges with 4 Na and 1 C, and corners with 3 Na, 3 Ca and 4 C. Through its 3 O, each C shares edges with 0 to 2 Na, 0 to 2 Ca and 0 to 1 Mn, and corners with 3 to 5 Na, 0 to 3 Ca and 0 to 1 Mn.", "The formation energy is relative to bcc Na, fcc Ca, Mn's fitted energy, graphite, O₂'s fitted energy and F₂'s fitted energy.", "The magnetic order is undecided, since the lowest states are too close to rank with confidence.", "The gap depends on the order: in r²SCAN+U and on the same k-points, another state, with opposed spins and no net moment, has a gap that is 0.07 eV wider.", "Occupations of the d shells' natural orbitals, out of 1 for each spin, with U = 1.7 eV on Mn: Mn, majority 1.00 × 2, 0.99 × 3 and minority 0.08, 0.07, 0.04, 0.03, 0.02.", "Whether the band gap is direct is left open, since the calculated cell is nearly 2 copies of a smaller one, whose bands it folds together."]}, "run_times": {"relaxation_and_ground_state": ["The learned potential PET-OMat, first guess at the structure, which DFT may not use (36 atoms): 17 s on 4 vCPUs (Intel Xeon).", "r²SCAN+U single point, 17 runs (spin-polarised): from 22 s (36 atoms, 30 k-points, light settings) to 4.3 min (72 atoms, 60 k-points) on 16 vCPUs (Intel Xeon), summing to 19 min.", "r²SCAN+U relaxation, 2 runs (36 atoms, spin-polarised, 6 steps): 68 s (24 k-points) and 79 s (18 k-points) on 16 vCPUs (Intel Xeon).", "r²SCAN+U single point with band energies, 2 runs (36 atoms, 120 k-points, spin-polarised): 3.3 min (bands at 59 k-points) and 4.7 min (bands at 114 k-points) on 16 vCPUs (Intel Xeon).", "Together these used 7.8 vCPU-hours."]}}